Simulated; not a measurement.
{"formula": "ScVO3", "space_group": "Pnma", "property": "band gap and magnetic moments under pressure", "method": {"name": "r²SCAN+U (U = 1 eV on V), from cells of slightly less and more volume with the shape and atoms relaxed, at 0 K", "program": "dft", "known_error": "In our tests of r²SCAN on nine mostly stiff crystals without moments, the gap's dE/d ln V was on average 1.0 eV from the measured one and its dE/dP 7 meV per GPa, though a soft crystal's error per GPa can be many times that, and those tests say nothing of a magnet's slopes."}, "notes": ["The remaining notes are on the crystal's structure and ground state.", "In our tests on oxides, the gap in r²SCAN with a U missed measured ones by 0.5 eV on average, and was about as often too wide as too narrow.", "r²SCAN+U can choose the wrong magnetic order, or give one to a crystal that really has none."], "caution": "Some of these results are doubtful; see the notes after them.", "structure": {"cell": {"a": 5.336, "b": 7.692, "c": 5.035}, "sites": [["Sc", "4c", 0.0662, 0.25, 0.4787], ["V", "4a", 0, 0, 0], ["O", "4c", 0.43, 0.25, 0.6444], ["O", "8d", 0.1946, 0.5746, 0.6868]], "relaxed_in": "r²SCAN+U (U = 1 eV on V)", "starting_structure": "a calculated one from the Materials Project"}, "values": {"gap_slope_with_pressure_meV_per_GPa": null, "gap_slope_with_log_volume_eV": null, "least_direct_gap_slope_with_log_volume_eV": 1.73, "log_moment_slope_with_log_volume": 0.23, "hydrostatic_bulk_modulus_GPa": 195}, "ground_state": {"method": "r²SCAN+U", "program": "dft", "energy_above_hull_meV_per_atom": 35, "band_gap_eV": 1.18, "magnetic_order": "antiferromagnetic"}, "notes_on_the_results": {"notes": ["With 2% less and more volume (steps of 0.02 in ln V), and the shape and atoms relaxed, in the same magnetic order, the pressure changes by +4.09 and −3.73 GPa, which is a bulk modulus of 195 GPa. Each 1% of volume changes a by 0.18%, b by 0.57% and c by 0.25%.", "The r²SCAN+U gap changes by −15 meV when squeezed and by +3 meV when stretched. Those make no single slope, as the bottom of the conduction bands moves to another k-point when squeezed. The squeezed side alone gives a dE/d ln V of 0.74 eV and the stretched side 0.16, and neither counts as a result.", "The least direct gap changes by −35 meV when squeezed and by +34 meV when stretched, so its dE/d ln V is 1.73 eV and its dE/dP is −8.8 meV per GPa.", "The integral of the spin density's size, which is 0.41 μB per atom, changes by −0.45% when squeezed and by +0.46% when stretched, so d ln m/d ln V is 0.23."]}, "run_times": {"this_property": ["r²SCAN+U relaxation in a fixed cell, 6 runs (20 atoms, 200 k-points, spin-polarised): from 36 s (2 steps) to 58 s (4 steps) on 16 vCPUs (AMD EPYC), summing to 4.8 min.", "r²SCAN+U single point with band energies, 3 runs (20 atoms, 200 k-points, spin-polarised): from 26 s (bands at 57 k-points) to 33 s (bands at 69 k-points) on 16 vCPUs, summing to 87 s.", "Together these used 99 vCPU-minutes."]}}